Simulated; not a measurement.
{"formula": "Ba3Pd3Au2", "space_group": "Cmcm", "property": "relaxed structure and formation energy", "method": {"name": "r²SCAN", "program": "dft", "known_error": "On alloys and other crystals with few anions or none in our tests, it missed measured formation enthalpies by 0.05 eV per atom and volumes by 1.5% on average. Its competing phases and elements may have used any of our builds. Put on one zero, their energies agreed within 0.13 meV per atom in nine of ten, but about one magnetic run in fifty ended in another state."}, "notes": ["A learned potential took the relaxation's first steps, and DFT finished it. No distortion of lower symmetry was looked for, except any that an order of spins or orbitals brings, so the crystal may be unstable against one.", "The values with spin–orbit coupling rest on a further run, with no atom moved. All the others leave it out.", "The hull is built from a list of measured and predicted phases of these elements, in the same method. Most of those were relaxed by a learned potential and then loosely by DFT, which in a few left the potential's cell as it was.", "In our tests the cohesive energies of 22 transition metals missed by 0.4 eV per atom on average, and a compound carries its elements' errors in proportion.", "The states at the Fermi level are averaged over about 0.1 eV.", "A label such as Ba1 counts that element's sites, in the structure's order.", "The formation energy is relative to bcc Ba, fcc Pd (ferromagnetic in r²SCAN, unlike the real metal; the moments lower that metal by about 10 meV per Pd atom) and fcc Au.", "Our list of phases has no other structure of this formula, so none was compared."], "values": {"formation_energy_eV_per_atom": -0.647, "energy_above_hull_meV_per_atom": 68, "cohesive_energy_eV_per_atom": 3.8, "band_gap_eV": 0.0, "states_at_fermi_level_per_eV_per_atom": 0.43, "unenhanced_sommerfeld_coefficient_mJ_per_K2_per_mol_of_atoms": 1.01, "density_g_per_cm3": 8.2, "volume_Å3_per_atom": 28.5, "magnetic_order": "none", "formation_energy_with_spin_orbit_eV_per_atom": -0.642, "band_gap_with_spin_orbit_eV": 0.0, "states_at_fermi_level_with_spin_orbit_per_eV_per_atom": 0.44, "dimensions_of_bonding": 3, "is_polar": false, "nearest_neighbours_Å": {"Pd–Pd": 2.63, "Pd–Au": 2.72, "Ba–Pd": 3.26, "Ba–Au": 3.37}, "neighbours": {"Ba1": "5 Pd (2 at 3.26, 1 at 3.33 and 2 at 3.40 Å) and 4 Au at 3.37 Å", "Ba2": "4 Au (2 at 3.38, 1 at 3.44 and 1 at 3.45 Å) and 7 Pd at 3.38 to 3.67 Å", "Pd1": "2 Au at 2.76 Å (110° apart) and 7 Ba (1 at 3.33, 2 at 3.40 and 4 at 3.67 Å)", "Pd2": "1 Pd at 2.63 Å, 2 Au at 2.72 Å and 6 Ba at 3.26 to 3.45 Å", "Au": "3 Pd (2 at 2.72 and 1 at 2.76 Å) and 6 Ba at 3.37 to 3.45 Å"}, "lowest_mixture_of_other_formulas": [{"formula": "BaPd2", "space_group": "Fd-3m", "share_of_atoms": 0.562, "formation_energy_eV_per_atom": -0.648, "structure_is_from": "the Materials Project"}, {"formula": "Ba3Au5", "space_group": "Cmcm", "share_of_atoms": 0.25, "formation_energy_eV_per_atom": -0.81, "structure_is_by_analogy": true}, {"formula": "BaAu", "space_group": "Pnma", "share_of_atoms": 0.188, "formation_energy_eV_per_atom": -0.789, "structure_is_from": "the Materials Project"}], "energy_above_that_mixture_meV_per_atom": 68}, "structure": {"cell": {"a": 4.681, "b": 11.611, "c": 16.776}, "sites": [["Ba", "4c", 0, 0.0856, 0.25], ["Ba", "8f", 0, 0.3672, 0.0886], ["Pd", "4c", 0, 0.7984, 0.25], ["Pd", "8f", 0, 0.0799, 0.0557], ["Au", "8f", 0, 0.3386, 0.6156]], "relaxed_in": "r²SCAN", "before_relaxation": {"source": "a calculated one from the Alexandria database", "space_group": "Cmcm", "cell": {"a": 4.721, "b": 11.752, "c": 16.976}, "sites": [["Ba", "4c", 0, 0.0876, 0.25], ["Ba", "8f", 0, 0.3682, 0.0884], ["Pd", "4c", 0, 0.8001, 0.25], ["Pd", "8f", 0, 0.0803, 0.0553], ["Au", "8f", 0, 0.3374, 0.6158]]}}, "notes_on_the_results": {"notes": ["No lower state came from starting with parallel spins."]}, "run_times": {"relaxation_and_ground_state": ["The learned potential PET-MAD, first guess at the structure, which DFT may not use (16 atoms): 7 s on 4 vCPUs (AMD EPYC).", "r²SCAN single point, 2 runs (16 atoms): 15 s (96 k-points, light settings) and 37 s (24 k-points, spin-polarised) on 4 vCPUs (Intel Xeon).", "r²SCAN single point, 3 runs (16 atoms): from 12 s (96 k-points, spin-polarised, light settings) to 24 s (216 k-points) on 16 vCPUs (Intel Xeon), summing to 58 s.", "r²SCAN relaxation (16 atoms, 96 k-points, 5 steps): 11 s on 16 vCPUs (AMD EPYC).", "r²SCAN single point with band energies (16 atoms, 120 k-points, bands at 112 k-points): 15 s on 16 vCPUs (AMD EPYC).", "r²SCAN single point with density of states (16 atoms, 54 k-points, 432-point k-mesh for the density of states): 27 s on 16 vCPUs (Intel Xeon).", "r²SCAN+SOC single point with density of states (16 atoms, 54 k-points, 432-point k-mesh for the density of states): 43 s on 16 vCPUs (AMD EPYC).", "Together these used 45 vCPU-minutes."]}}